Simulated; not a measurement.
{"formula": "KCaGeCl5", "space_group": "C2/c", "property": "refractive index and optical absorption", "method": {"name": "r²SCAN+rVV10 by independent particles, moved to HSE06's gap, without excitons, local fields, phonons or spin–orbit coupling", "program": "dft", "known_error": "In our tests on 54 crystals with direct gaps over 1.2 eV, it missed the refractive index measured below the gap by 3% on average, while Abbe numbers were about a quarter too high, and absorption near the edge was often only half the measured."}, "notes": ["The onsets rest on HSE06's gap, which is too narrow in such halides, and leave out excitons, which lower a real edge and so take back part of that error. In our tests on five, that gap lay from 1.5 eV under the measured edge of absorption to 0.3 above it.", "Coordinates of k are in the reciprocal axes of the conventional cell.", "The remaining notes are on the crystal's structure and ground state.", "The gap of a halide in r²SCAN+rVV10 is typically 25 to 35% too narrow, by our tests."], "structure": {"cell": {"a": 9.712, "b": 10.815, "c": 9.775, "beta": 113.96}, "sites": [["K", "4e", 0, 0.0813, 0.25], ["Ca", "4c", 0.25, 0.25, 0], ["Ge", "4e", 0, 0.4899, 0.25], ["Cl", "4e", 0, 0.7946, 0.25], ["Cl", "8f", 0.0269, 0.3351, 0.0878], ["Cl", "8f", 0.2086, 0.0163, 0.0815]], "relaxed_in": "r²SCAN+rVV10", "starting_structure": "a calculated one from the Alexandria database"}, "values": {"refractive_index_at_long_wavelengths": 1.77, "electronic_permittivity": 3.12, "refractive_index_at_589_nm": 1.81, "refractive_index_at_589_nm_by_polarisation": {"at 17° from c": 1.78, "along b": 1.79, "at 41° from a": 1.86}, "birefringence_at_long_wavelengths": 0.072, "birefringence_at_589_nm": 0.083, "abbe_number": 25, "onset_of_direct_absorption_at_1_per_μm_eV": 4.75, "onset_above_band_gap_eV": 0.05, "onset_of_direct_absorption_at_10_per_μm_eV": 4.92, "direct_absorption_at_589_nm_per_μm": 0, "efficiency_of_an_ideal_solar_cell_0.5_μm_thick_by_direct_absorption_percent": 0.0}, "ground_state": {"method": "r²SCAN+rVV10", "program": "dft", "energy_above_hull_meV_per_atom": 73, "magnetic_order": "none"}, "notes_on_the_results": {"notes": ["Every transition is moved up by 0.71 eV, which makes the least direct gap 4.75 eV, as in HSE06. The band gap in HSE06 is 4.70 eV, and without phonons nothing is absorbed between the two.", "The transition across r²SCAN+rVV10's least direct gap, at a point near k = (0.32, 0.41, −0.54), is weak: its Kane energy 2|p|²/m is 0.44 eV, as a mean over polarisations. The first transition at that point whose mean Kane energy is 1 eV or more lies 0.45 eV higher.", "Some polarisation reaches 1 per μm at 4.75 eV, and at 4.85 eV all of them do, a spread of 0.10 eV. The first polarisation lies along c and the last nearly perpendicular to the bc plane, 85° apart.", "Up to 12 eV, the mean ε₂, smoothed by 0.1 eV, has peaks of 3.5 at 5.5 eV and 3.6 at 8.7 eV."]}, "run_times": {"this_property": ["HSE06 single point with band energies (16 atoms, 18 k-points, bands at 7 k-points): 42 s on 16 vCPUs (Intel Xeon).", "r²SCAN+rVV10 single point with independent-particle optics (16 atoms, 36 k-points, 18-point k-mesh for the optics, 161 bands, k·p interpolation between the k-points): 2.0 min on 4 vCPUs (Intel Xeon).", "r²SCAN+rVV10 single point with independent-particle optics (16 atoms, 36 k-points, 1 k-point for the optics, 51 empty bands): 63 s on 4 vCPUs (Intel Xeon).", "Together these used 23 vCPU-minutes."]}}